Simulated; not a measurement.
{"material": "amorphous SiO₂/largely crystalline HfO₂ with an oxide layer of 50% B and 50% Zr", "family": "dipole layers between amorphous silica and largely crystalline hafnia", "design": {"dopant": "B", "codopant": "Zr", "share": 50}, "added_cations_1e14_per_cm2": {"B": 3.63, "Zr": 3.63}, "method": "Learned potentials made this structure. NEP89 quenched the two films, and PET-MAD relaxed them, and then, with every mass set to 25 u, melted the middle of the stack at 5000 K, held it at 3200 K for 4.5 ps, cooled it to 1400 K in 9 ps and then to 100 K, and relaxed it. r²SCAN at 500 eV (PAW, Γ point, dipole correction) then relaxed it for up to 12 steps, towards 0.12 eV/Å. Atoms tagged 0 stayed where the potentials put them, and those tagged 2 moved as one body. The undoped stacks' and crystalline oxides' values were calculated beforehand in the DFT code, with the same PAW files. A threshold shift is the vacuum step of a blank, which is the same stack with a layer of HfO₂, less this stack's.", "check_against_measurements": "This method missed its check: for six elements, differences between mean shifts were 0.32 V off, where 0.25 was allowed and predicting no change gives 0.44. That supports a large change's direction, and not its size. The other quantities are unchecked. No measured shift was compared for B. No measured shift was compared for Zr.", "limits": "There is no silicon channel, gate metal or fixed charge, and the layer was put at the interface by hand. The potentials have no explicit long-range electrostatics. PET-MAD's energies favour large dipoles more than r²SCAN's do, so it probably exaggerates differences between layers. The slab's free faces can set its gap. The melt's height is fixed by an assumed volume for each oxide, which the added thickness mostly repeats.", "note": "This is one small glass. Its step scatters from glass to glass by 0.6 to 1.2 V, depending on the layer, so only the mean of many is a prediction. A state's shares are as the DFT code divides it among the atoms, and another division would give other shares.", "zero_of_the_shifts": "The blank only adds HfO₂ to HfO₂, which should shift nothing, yet its vacuum step lies 0.26 ± 0.05 V from that of the stack with no layer, for an unknown cause. So the zero of these shifts is unsure by about that much, and those from the blank were mostly more negative than the measured ones. This layer's mean shift is negative from the blank and positive from the stack with no layer, so the calculation doesn't show which way it moves a threshold.", "threshold_shift_of_all_cells_V": {"mean": -0.126, "standard_error": 0.064, "cells": 127, "mean_from_the_stack_with_no_layer": 0.138}, "r2SCAN": {"vacuum_step_hafnia_less_silica_eV": -1.312, "slab_gap_eV": 4.095, "highest_filled_state_shares": {"O": 0.95, "Si": 0.0, "Hf": 0.05, "B": 0.0, "Zr": 0.0}, "lowest_empty_state_shares": {"O": 0.4, "Si": 0.0, "Hf": 0.6, "B": 0.0, "Zr": 0.0}, "threshold_shift_V": -0.276, "largest_force_left_eV_per_angstrom": 0.413, "dopants": {"B": {"effective_coordination_number": 2.95, "oxygen_bond_angstrom": 1.374, "share_of_its_oxygens_on_Si": 0.27, "share_of_its_oxygens_on_Hf": 0.36}, "Zr": {"effective_coordination_number": 4.9, "oxygen_bond_angstrom": 2.053, "share_of_its_oxygens_on_Si": 0.24, "share_of_its_oxygens_on_Hf": 0.53}}, "Si_O_Si_bridges": 44, "oxygens_on_one_Si": 8, "O_O_bonds": 0}, "structure_from_the_learned_potentials": {"cell_angstrom": [10.5, 10.5, 29.0], "elements": "O Si O O Si O O O O O O O Si Si O O Si Si O O Si O O O O O O Si Si O Si Si O Si Si Si O Si O O O Si Si O O O O O Si Si O O Si Si O O O O O O Si O O O O Si O O O O Si O O O O Hf O O Hf O O O O O O O Hf O O O O O O Hf O O O O Hf O O O Hf Hf O O Hf Hf O O O O O O O O Hf O Hf O Hf Hf O Hf O Hf O Hf O Hf Hf O Hf O O Hf O Hf Hf O O Hf O Hf O O O O O B O Zr O O O B O Zr Zr O B O O O Zr B", "tags": "1110101000100111000001001001111110110001010111110001001000010100101100101222221122111122212121221122121111222111111212221222212121112121222112111111111111111111111111", "positions_angstrom": [[2.308, 5.409, 9.929], [2.098, 6.608, 10.966], [0.03, 1.366, 10.325], [10.174, 3.996, 5.259], [6.171, 1.798, 11.896], [6.128, 1.006, 5.737], [5.81, 1.568, 10.328], [4.032, 7.667, 8.36], [0.287, 7.834, 7.575], [8.171, 8.088, 7.925], [5.802, 0.54, 12.849], [9.475, 1.37, 5.65], [5.433, 10.312, 6.631], [3.064, 4.075, 9.481], [9.643, 9.191, 9.904], [7.588, 9.101, 14.273], [9.619, 8.668, 8.325], [2.504, 10.096, 6.893], [2.319, 4.42, 5.638], [2.261, 8.677, 6.091], [0.765, 8.012, 6.031], [7.052, 6.934, 10.085], [1.303, 0.606, 6.52], [10.314, 9.224, 5.42], [7.728, 6.828, 12.821], [5.412, 8.695, 6.314], [7.575, 3.194, 5.561], [1.645, 4.625, 12.769], [4.176, 8.504, 11.899], [4.442, 3.945, 10.285], [6.595, 6.851, 11.66], [9.319, 0.266, 10.352], [10.184, 4.0, 9.823], [4.936, 7.294, 7.056], [4.68, 4.312, 11.838], [0.636, 2.858, 10.495], [6.409, 2.52, 7.864], [6.594, 1.3, 8.925], [6.242, 6.45, 7.503], [2.065, 2.826, 9.71], [8.523, 5.543, 8.483], [7.81, 7.511, 14.305], [10.264, 0.127, 6.304], [8.083, 0.919, 9.505], [0.917, 3.362, 12.029], [9.924, 0.782, 16.242], [5.718, 5.524, 11.894], [5.74, 8.172, 12.067], [9.132, 2.937, 5.968], [0.816, 5.0, 5.891], [6.099, 10.469, 8.114], [1.813, 7.874, 9.994], [6.217, 2.586, 6.238], [9.75, 4.507, 8.357], [1.084, 6.012, 12.075], [9.269, 3.171, 7.572], [0.504, 5.069, 7.489], [4.152, 6.164, 6.18], [0.719, 6.55, 5.327], [4.011, 9.272, 10.485], [3.755, 4.588, 6.41], [3.252, 4.509, 12.541], [2.544, 9.824, 8.485], [3.454, 4.271, 7.974], [9.347, 7.279, 14.734], [7.463, 6.754, 8.496], [5.364, 3.033, 12.525], [9.056, 0.138, 11.988], [3.888, 0.28, 6.49], [4.923, 3.544, 5.912], [3.114, 8.614, 9.326], [9.679, 10.195, 7.767], [3.919, 0.529, 20.011], [2.698, 2.391, 21.721], [10.472, 2.382, 21.915], [4.102, 7.632, 22.211], [2.73, 0.634, 23.672], [7.982, 0.634, 23.672], [10.283, 4.342, 18.453], [4.989, 9.224, 15.343], [10.466, 5.879, 21.92], [7.976, 4.133, 23.686], [6.643, 3.972, 19.325], [0.836, 6.221, 18.842], [1.527, 4.771, 14.365], [3.921, 4.186, 20.068], [9.349, 4.129, 22.211], [2.726, 4.131, 23.681], [0.292, 0.627, 23.73], [0.879, 4.09, 16.778], [2.69, 5.876, 21.724], [5.432, 1.326, 16.117], [7.94, 5.877, 21.725], [7.485, 5.977, 19.592], [7.949, 2.393, 21.725], [10.473, 9.377, 21.912], [3.468, 9.287, 13.089], [3.348, 7.571, 19.991], [1.44, 2.382, 23.303], [7.979, 7.63, 23.676], [0.935, 9.11, 18.406], [5.538, 7.637, 23.741], [5.428, 7.668, 16.745], [10.358, 0.509, 18.327], [3.222, 5.234, 17.759], [9.034, 4.213, 20.144], [4.102, 4.133, 22.21], [6.691, 2.385, 23.308], [5.219, 9.382, 21.919], [6.622, 0.826, 19.288], [9.072, 0.582, 20.038], [8.518, 1.034, 14.198], [6.62, 7.716, 19.963], [5.446, 3.703, 16.304], [3.658, 9.525, 17.885], [0.288, 7.63, 23.736], [5.001, 4.264, 18.148], [5.542, 0.633, 23.733], [9.354, 7.628, 22.208], [5.535, 4.133, 23.74], [7.582, 9.381, 19.531], [4.108, 0.635, 22.207], [2.727, 7.63, 23.678], [6.686, 5.882, 23.311], [5.223, 2.386, 21.918], [7.918, 2.404, 19.667], [5.216, 5.885, 21.925], [2.573, 9.438, 19.565], [2.697, 9.38, 21.722], [2.566, 5.715, 19.657], [10.022, 7.652, 18.211], [8.937, 9.376, 18.023], [1.439, 9.377, 23.303], [9.14, 7.653, 20.04], [7.949, 9.38, 21.724], [2.535, 2.232, 19.552], [0.285, 4.129, 23.737], [9.359, 0.629, 22.206], [6.689, 9.382, 23.305], [4.135, 2.333, 18.226], [8.841, 5.882, 18.07], [1.435, 5.877, 23.307], [6.272, 9.264, 17.761], [5.01, 0.452, 18.067], [2.197, 0.167, 15.524], [3.499, 2.686, 15.422], [0.168, 2.003, 14.39], [1.341, 3.888, 19.671], [9.348, 2.475, 18.271], [4.76, 2.595, 15.916], [7.758, 2.089, 12.186], [6.315, 10.496, 14.638], [1.175, 7.944, 14.431], [3.512, 7.182, 15.994], [0.439, 6.966, 16.393], [0.122, 7.457, 15.096], [1.31, 0.622, 19.921], [2.89, 8.985, 14.942], [1.612, 2.055, 15.792], [3.448, 7.052, 11.743], [9.711, 1.248, 14.979], [6.753, 6.992, 15.441], [1.501, 1.711, 17.786], [5.866, 6.138, 18.068], [2.012, 5.652, 16.092], [8.513, 1.102, 12.772]]}, "structure_after_r2SCAN": {"cell_angstrom": [10.5, 10.5, 29.0], "elements": "O Si O O Si O O O O O O O Si Si O O Si Si O O Si O O O O O O Si Si O Si Si O Si Si Si O Si O O O Si Si O O O O O Si Si O O Si Si O O O O O O Si O O O O Si O O O O Si O O O O Hf O O Hf O O O O O O O Hf O O O O O O Hf O O O O Hf O O O Hf Hf O O Hf Hf O O O O O O O O Hf O Hf O Hf Hf O Hf O Hf O Hf O Hf Hf O Hf O O Hf O Hf Hf O O Hf O Hf O O O O O B O Zr O O O B O Zr Zr O B O O O Zr B", "tags": "1110101000100111000001001001111110110001010111110001001000010100101100101222221122111122212121221122121111222111111212221222212121112121222112111111111111111111111111", "positions_angstrom": [[2.415, 5.374, 9.973], [2.073, 6.544, 11.008], [-0.011, 1.277, 10.302], [10.174, 3.996, 5.259], [6.162, 1.671, 11.905], [6.128, 1.006, 5.737], [5.839, 1.584, 10.316], [4.032, 7.667, 8.36], [0.287, 7.834, 7.575], [8.171, 8.088, 7.925], [5.756, 0.299, 12.61], [9.475, 1.37, 5.65], [5.433, 10.312, 6.631], [3.012, 3.986, 9.447], [9.654, 9.132, 9.895], [7.576, 8.494, 14.209], [9.619, 8.668, 8.325], [2.504, 10.096, 6.893], [2.319, 4.42, 5.638], [2.261, 8.677, 6.091], [0.765, 8.012, 6.031], [6.975, 6.92, 10.043], [1.303, 0.606, 6.52], [10.314, 9.224, 5.42], [7.71, 6.388, 12.627], [5.412, 8.695, 6.314], [7.575, 3.194, 5.561], [1.589, 4.453, 12.708], [4.17, 8.422, 12.007], [4.32, 3.654, 10.289], [6.532, 6.662, 11.58], [9.278, 0.192, 10.341], [10.136, 3.971, 9.827], [4.936, 7.294, 7.056], [4.599, 4.121, 11.802], [0.571, 2.77, 10.423], [6.409, 2.52, 7.864], [6.594, 1.3, 8.925], [6.242, 6.45, 7.503], [1.939, 2.789, 9.547], [8.523, 5.543, 8.483], [7.971, 6.937, 14.141], [10.264, 0.127, 6.304], [8.076, 0.876, 9.483], [0.903, 3.183, 11.96], [9.694, -0.316, 16.06], [5.516, 5.431, 11.697], [5.752, 8.009, 12.132], [9.132, 2.937, 5.968], [0.816, 5.0, 5.891], [6.099, 10.469, 8.114], [1.818, 7.801, 10.002], [6.217, 2.586, 6.238], [9.75, 4.507, 8.357], [1.023, 5.842, 12.018], [9.269, 3.171, 7.572], [0.504, 5.069, 7.489], [4.152, 6.164, 6.18], [0.719, 6.55, 5.327], [3.944, 9.187, 10.597], [3.755, 4.588, 6.41], [3.207, 4.39, 12.543], [2.544, 9.824, 8.485], [3.454, 4.271, 7.974], [9.572, 6.868, 14.231], [7.463, 6.754, 8.496], [5.368, 2.923, 12.537], [8.967, -0.049, 11.937], [3.888, 0.28, 6.49], [4.923, 3.544, 5.912], [3.093, 8.591, 9.342], [9.679, 10.195, 7.767], [3.848, -0.616, 19.741], [2.607, 1.238, 21.488], [10.382, 1.23, 21.682], [4.012, 6.48, 21.978], [2.64, -0.519, 23.438], [7.891, -0.518, 23.439], [10.25, 3.103, 18.166], [5.104, 8.18, 15.371], [10.375, 4.726, 21.687], [7.885, 2.981, 23.453], [6.544, 2.837, 19.189], [0.934, 5.151, 18.306], [1.376, 4.439, 14.285], [3.833, 3.038, 19.843], [9.258, 2.977, 21.978], [2.636, 2.978, 23.448], [0.201, -0.525, 23.497], [0.848, 3.154, 16.47], [2.599, 4.724, 21.49], [5.212, 0.261, 15.803], [7.849, 4.724, 21.492], [7.494, 4.784, 19.362], [7.858, 1.24, 21.492], [10.382, 8.225, 21.679], [3.866, 9.143, 13.42], [3.258, 6.474, 19.745], [1.349, 1.229, 23.07], [7.888, 6.478, 23.443], [0.78, 8.031, 18.247], [5.447, 6.484, 23.508], [5.558, 6.54, 16.533], [10.232, -0.584, 18.056], [3.247, 4.156, 17.581], [8.991, 3.059, 19.906], [4.012, 2.981, 21.977], [6.6, 1.232, 23.075], [5.128, 8.229, 21.686], [6.524, -0.27, 19.001], [8.99, -0.54, 19.783], [8.29, 0.486, 14.173], [6.622, 6.497, 19.773], [5.446, 2.591, 16.115], [3.394, 8.582, 17.521], [0.197, 6.478, 23.502], [4.967, 3.148, 17.939], [5.451, -0.519, 23.5], [9.263, 6.476, 21.975], [5.444, 2.981, 23.506], [7.452, 8.231, 19.329], [4.017, -0.517, 21.974], [2.636, 6.477, 23.445], [6.595, 4.73, 23.078], [5.133, 1.233, 21.685], [7.806, 1.268, 19.438], [5.125, 4.732, 21.691], [2.468, 8.343, 19.319], [2.606, 8.228, 21.489], [2.5, 4.597, 19.425], [9.918, 6.534, 17.969], [8.758, 8.193, 17.792], [1.348, 8.225, 23.07], [9.134, 6.446, 19.83], [7.858, 8.228, 21.49], [2.437, 1.163, 19.324], [0.194, 2.976, 23.504], [9.268, -0.523, 21.972], [6.598, 8.229, 23.072], [3.986, 1.227, 17.954], [8.878, 4.688, 17.838], [1.344, 4.725, 23.074], [6.015, 8.057, 17.796], [4.905, -0.641, 17.788], [2.099, -0.634, 15.66], [3.435, 1.806, 15.11], [0.063, 1.059, 14.331], [1.255, 2.865, 19.496], [9.134, 1.382, 17.975], [4.666, 1.589, 15.639], [7.728, 1.906, 12.31], [5.994, 9.593, 14.186], [1.408, 7.389, 14.363], [3.557, 6.218, 15.971], [0.336, 6.268, 16.106], [0.263, 6.884, 14.842], [1.255, -0.468, 19.641], [3.004, 8.26, 15.194], [1.558, 1.254, 15.627], [3.299, 7.064, 11.942], [9.521, 0.358, 14.891], [7.096, 6.191, 15.301], [1.183, 0.934, 17.658], [5.949, 4.952, 17.797], [1.909, 4.899, 16.134], [8.381, 0.809, 12.812]]}, "run_times": ["melt and quench of 2 cells with the learned potential PET-MAD, 64 runs (166 atoms): 2,030 to 6,661 s each on 4 vCPUs (AMD EPYC, Intel Xeon).", "r²SCAN relaxation, 127 runs (166 atoms): 93 to 760 s each on 16 vCPUs (AMD EPYC, Intel Xeon).", "HSE06 single point, 4 runs (166 atoms): 392 to 608 s each on 16 vCPUs (AMD EPYC)."]}